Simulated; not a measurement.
{"fragment": "CH3NC(CH3)NCH", "formula": "C4H7N2", "face": "CoSi(100)", "about": "Part of a network of reactions for the thermal atomic layer deposition of CoSi on itself. The slab was cut from the crystal at rev-vdW-DF2's lattice (a = 4.419 Å), and is 7.5 Å thick, with its lowest 50% of atoms held and Co and Si outermost. In rev-vdW-DF2 it had the lowest surface energy, by only 1 to 3%, of 29 endings of 6 low-index faces that aren't polar, each in its smallest cell, at chemical potentials midway between those of the film's equilibria with its two neighbouring solids. In rev-vdW-DF2's tests of this slab with Cl, CO and an adatom, a finer k-mesh than the energies' moved an energy of adsorption by up to 0.008 eV (0.5%), a wider cell (where the site was the same) by 0.005 eV (0.3%), and more held layers by 0.01 eV (0.7%), where the percentages are of those energies' mean size. The clean slab has no moment in rev-vdW-DF2, but r²SCAN+rVV10 has a magnetic state that is 20 meV an atom lower, which isn't used.", "method": "Plane-wave PAW DFT. rev-vdW-DF2 made the structures and vibrations, from starts that learned potentials proposed, and r²SCAN+rVV10, optB88-vdW and RPBE are single points on those structures. optB88-vdW is close kin to rev-vdW-DF2, so their agreement shows little, and RPBE has no dispersion, so it binds large fragments too weakly. A star marks what is adsorbed. Each fragment is alone in its cell on a clean face, where a film that grows is crowded and rough. Energies are electronic, with no zero-point energy unless they say so. The slab is Co48Si48, with its lowest 48 atoms held, in a cell of 1.17 nm² by 25 Å, with a dipole correction. Its k-mesh is 2×2 shifted for structures and 3×3 for energies, which are extrapolated from a Gaussian smearing of 0.2 eV. Each energy had a search for lower electronic states. rev-vdW-DF2's also tested for a magnet, and the other methods have spin only where it found one. Free molecules and solids were relaxed in rev-vdW-DF2 too, in cells and meshes of their own, and each method has one cutoff for them and the slab. Atoms count as bonded within 1.22 times the sum of their covalent radii plus 0.1 Å, and hollows of different stacking aren't told apart. Wavenumbers are with the slab held still, so by the reduced mass the stretch of a bond to one of its atoms is too low, by up to about half where that atom is much the lighter.", "search": "The learned potential PET-MAD relaxed 112 starts, which were made by docking it at random sites. It then tried 96 changes to the lowest. Another learned potential relaxed 144 more starts. DFT relaxed 4 of the proposed structures.", "known_errors": ["Against 9 binding energies of H, O and small molecules on Ru, Rh and Ir, derived from measurements, the mean absolute error was 0.33 eV (29% of the mean size) in rev-vdW-DF2, 0.49 (43%) in r²SCAN+rVV10, 0.33 (29%) in optB88-vdW and 0.29 (25%) in RPBE. In rev-vdW-DF2, all of them were too strong. RPBE's error is mostly that of NH₃ and two alkanes, which it binds too weakly or not at all. In rev-vdW-DF2, 7 differences between them of over 0.2 eV (0.61 on average) were 25% off, and 100% had the right sign. So rev-vdW-DF2 missed our pass mark (0.2 eV and 25%, with differences under 50% off and 85% right in sign). Trends between faces are barely tested. No measured case had a halogen, a precursor or a large ligand, or was on Mo or a compound.", "A random 75 early fragments were searched again, about three times as hard and from another seed. In rev-vdW-DF2 that found a state over 0.1 eV lower (3% of a mean formation energy) in 6 of them, by at most 0.8 eV. The larger ones among them had had about 50 to 65 starts on PET-MAD, where later ones have 112."], "first_starts_that_became_something_else_on_PET-MAD": {"CH3CNCH3* + HCN*": 1, "CH3NC(CH3)NC* + H*": 1}, "formation_energy_eV": {"reaction": "4 CH4(g) + 2 NH3(g) → CH3NC(CH3)NCH* + 7.5 H2(g)", "rev-vdW-DF2": 3.73, "r²SCAN+rVV10": 4.24, "optB88-vdW": 3.62, "RPBE": 5.6, "range": "1.98 eV, 46% of their mean size (0.62 eV without RPBE)", "signs": "agree"}, "in_rev-vdW-DF2": {"bonded": "C to 1 Co; N to 1 Si; N to 1 Co", "bonds_to_the_slab_Å": {"C1–Co(s)": [1.83], "N3–Si(s)": [1.84], "N9–Co(s)": [1.98]}, "own_bonds_Å": {"C1–N3": 1.36, "N3–C4": 1.39, "C4–C5": 1.5, "C4–N9": 1.31, "N9–C10": 1.46}, "bader_charge_e": -0.75, "bader_charges_e": {"C1": 0.27, "N3": -1.44, "C4": 0.98, "C5": 0.03, "N9": -1.09, "C10": 0.32}, "work_function_eV": {"clean": 4.79, "with_it": 3.68}, "d_band_centre_of_the_bonded_atoms_when_clean_eV": -1.05, "largest_move_of_a_slab_atom_Å": 0.18, "poses_and_their_eV_above_it_on_the_structures_mesh": [["C to 1 Co; N to 1 Si; N to 1 Co", 0.0], ["C to 1 Co and 1 Si; N to 1 Co; N to 1 Si", 0.09], ["C to 1 Co; N to 1 Si; N to 1 Co", 0.16], ["C to 1 Co and 1 Si; N to 2 Co; N to 1 Si", 0.41]], "structure_Å": "C1 0.00 0.00 1.74; H2 0.58 -0.01 2.68; N3 -1.20 0.63 1.77; C4 -1.65 1.64 2.61; C5 -1.27 1.60 4.06; H6 -0.63 2.45 4.34; H7 -0.72 0.67 4.28; H8 -2.17 1.62 4.70; N9 -2.35 2.59 2.03; C10 -2.91 3.66 2.86; H11 -3.99 3.50 2.99; H12 -2.78 4.61 2.34; H13 -2.44 3.73 3.85; Co(s) 0.57 -0.48 0.07; Si(s) -1.66 0.61 0.00; Co(s) -2.63 2.71 0.08"}, "run_times": ["a search for a fragment's poses with the learned potential PET-MAD (109 atoms): 1,107 s on 16 vCPUs (AMD EPYC).", "relaxations with a learned potential, and not DFT (109 atoms): 29 s on one shared H100.", "rev-vdW-DF2 relaxation of a slab, 5 runs (96 to 109 atoms): 26 to 447 s each on 16 vCPUs (AMD EPYC, Intel Xeon).", "rev-vdW-DF2 single point on a slab, with a search for lower electronic states, 4 runs (96 to 109 atoms): 18 to 701 s each on 16 vCPUs (AMD EPYC, Intel Xeon).", "r²SCAN+rVV10 single point on a slab, with a search for lower electronic states, 2 runs (96 to 109 atoms): 173 to 266 s each on 16 vCPUs (AMD EPYC, Intel Xeon).", "optB88-vdW single point on a slab, with a search for lower electronic states, 2 runs (96 to 109 atoms): 42 to 56 s each on 16 vCPUs (AMD EPYC).", "RPBE single point on a slab, with a search for lower electronic states, 2 runs (96 to 109 atoms): 36 to 51 s each on 16 vCPUs (AMD EPYC).", "rev-vdW-DF2 force constants of an adsorbate by finite differences in the DFT code, 3 runs (109 atoms): 451 to 598 s each on 16 vCPUs (AMD EPYC, Intel Xeon)."]}